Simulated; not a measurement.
{"formula": "Ba5SrCa2", "space_group": "Cmcm", "property": "electric field gradients and quadrupole couplings", "method": {"name": "r²SCAN", "program": "dft", "known_error": "In our tests on 74 crystals, none a known magnet or with a U, 83 quadrupole couplings lay typically 10% from the measured ones, but small ones can be far off, and in four salts with nearly degenerate d orbitals Fe's Mössbauer splittings were mostly 1.6 to 3 times too large."}, "notes": ["The gradients are those of the magnetic state, whose order, uneven filling of the orbitals or slight distortion can give a site a gradient or an asymmetry that the structure's symmetry forbids."], "caution": "Some of these results are doubtful; see the notes after them.", "values": {"sites": null}, "structure": {"cell": {"a": 6.759, "b": 14.714, "c": 19.458}, "sites": [["Ba", "4c", 0, 0.0298, 0.25], ["Ba", "8f", 0, 0.1422, 0.5338], ["Ba", "8f", 0, 0.4376, 0.6011], ["Sr", "4c", 0, 0.7559, 0.25], ["Ca", "8f", 0, 0.2861, 0.1492]], "relaxed_in": "r²SCAN", "starting_structure": "a calculated one from the Alexandria database"}, "ground_state": {"method": "r²SCAN", "program": "dft", "energy_above_hull_meV_per_atom": 63, "magnetic_order": "antiferromagnetic"}, "notes_on_the_results": {"notes": ["The gradients are for atoms at rest. Vzz is the tensor's principal value of largest size, in 10²¹ V/m², and η its asymmetry. C_Q is the size of eQVzz/h, for ¹³⁷Ba, which has spin 3/2 and Q = +236 mb (Stone, IAEA, INDC(NDS)-0833, 2021). A site's number counts its element's sites in the structure's order. None is given as a value, since a gradient at Ba didn't settle.", "The gradient at Ba1 didn't settle, since its Vzz of about +2.14 changes by 1.40 on a coarser mesh of k-points.", "The gradient at Ba2 didn't settle, since its Vzz of about +2.74 changes by 0.70 on a coarser mesh of k-points.", "The gradient at Ba3 didn't settle, since its Vzz of about +1.23 changes by 1.14 on a coarser mesh of k-points.", "Vzz at other sites: Sr −2.77, Ca −0.82 (with η = 0.92, so of unsure sign). Vzz at Sr and Ca is unsure, since it changes much with the k-points.", "At another element's site that isn't called unsure, a coarser mesh of k-points may change the gradient by up to a quarter, or by 0.04 × 10²¹ V/m² where it is small.", "The remaining notes are on the crystal's structure and ground state.", "Another structure of this formula, one from Alexandria in space group Pbam, lies 26 meV per atom below the crystal.", "DFT often gives a metal weak moments that the real one lacks, so this one's may not be real.", "In its magnetic order, a distortion strains the crystal by up to 2.4% and shifts atoms by up to 0.04 Å, which is averaged out in the structure that is given."]}, "run_times": {"this_property": ["r²SCAN single point with electric field gradients, with its SCF unconverged, 2 runs (32 atoms, 56 k-points, spin-polarised): 23 to 31 min each on 16 vCPUs (Intel Xeon).", "r²SCAN single point with electric field gradients (32 atoms, 56 k-points, spin-polarised): 20 min on 32 vCPUs (Intel Xeon).", "r²SCAN single point with electric field gradients (32 atoms, 36 k-points, spin-polarised): 29 min on 16 vCPUs (AMD EPYC).", "Together these used 33 vCPU-hours."]}}